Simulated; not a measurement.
{"formula": "PHSeS", "space_group": "P1", "property": "band gap", "method": {"name": "HSE06, without phonons or spin–orbit coupling, but for the values that name the coupling", "program": "dft", "known_error": "In our tests on 27 semiconductors to which it gave under 1 eV, HSE06 missed the measured gap by 0.2 eV on average."}, "notes": ["HSE06's band edges were sought on its k-mesh, at points where the ground state's bands lie at or near their edges, and where its own levels pointed to a narrower gap. So a place that symmetry doesn't fix is usually taken from those bands, and is only rough.", "The change that spin–orbit coupling makes to the gap is from HSE06 made self-consistent with it.", "Coordinates of k are in the reciprocal axes of the conventional cell."], "caution": "Some of these results are doubtful; see the notes after them.", "structure": {"cell": {"a": 3.521, "b": 4.07, "c": 5.497, "alpha": 97.36, "beta": 90.56, "gamma": 91.33}, "sites": [["P", "1a", 0, 0, 0], ["H", "1a", 0.2005, 0.3323, 0.414], ["Se", "1a", 0.4999, 0.6184, 0.9173], ["S", "1a", 0.9503, 0.0725, 0.3857]], "relaxed_in": "r²SCAN+rVV10", "starting_structure": "a calculated one from the Alexandria database"}, "values": {"band_gap_eV": 0.13, "gap_type": "indirect, but nearly direct", "valence_top_at": "near k = (0, −0.5, 0.32)", "conduction_bottom_at": "near k = (0, −0.5, 0.42)", "least_direct_gap_eV": 0.14, "least_direct_gap_at": "near k = (0, −0.5, 0.37)", "band_gap_with_spin_orbit_eV": 0.1, "gap_type_with_spin_orbit": "direct", "conduction_bottom_with_spin_orbit_at": "near k = (0.01, −0.5, 0.34)", "least_direct_gap_with_spin_orbit_eV": 0.1}, "ground_state": {"method": "r²SCAN+rVV10", "program": "dft", "energy_above_hull_meV_per_atom": 52, "band_gap_eV": 0.0, "magnetic_order": "none"}, "notes_on_the_results": {"notes": ["At their nearest, the two edges' k-points lie 0.11 Å⁻¹ apart.", "In so narrow a gap the coupling may have inverted the bands, which this calculation doesn't check.", "The remaining notes are on the crystal's structure and ground state.", "The ground state's bands, in r²SCAN+rVV10, touch or overlap only slightly, and that functional can close a real gap."]}, "run_times": {"this_property": ["HSE06 single point with band energies, 14 runs (4 atoms, 192 k-points): from 12 s (bands at 15 k-points) to 36 s (bands at 5 k-points) on 16 vCPUs (Intel Xeon), summing to 4.8 min.", "r²SCAN+SOC single point with band energies (4 atoms, 144 k-points, with a search for the band edges over many further k-points): 15 s on 16 vCPUs (Intel Xeon).", "HSE06+SOC single point with band energies, 8 runs (4 atoms, 192 k-points): from 85 s (bands at 15 k-points) to 2.7 min (bands at 14 k-points) on 16 vCPUs (Intel Xeon), summing to 14 min.", "r²SCAN single point, 2 runs (4 atoms): 8 s (120 k-points) and 21 s (480 k-points) on 4 vCPUs (Intel Xeon).", "r²SCAN single point (4 atoms, 2,688 k-points): 32 s on 16 vCPUs (Intel Xeon).", "r²SCAN single point with band energies, 3 runs (4 atoms, 576 k-points): from 10 s (bands at 1,285 k-points) to 36 s (bands at 2,552 k-points) on 16 vCPUs, summing to 75 s.", "r²SCAN single point with band energies, 2 runs (4 atoms, 576 k-points): 16 s (bands at 30 k-points) and 22 s (bands at 37 k-points) on 4 vCPUs (Intel Xeon).", "Together these used 5.7 vCPU-hours."]}}